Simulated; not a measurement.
{"formula": "Na2Zn2TeO6", "space_group": "C2/m", "property": "elastic stiffness", "method": {"name": "r²SCAN, from the stresses under strains of about 1% with the atoms relaxed, at 0 K", "program": "our DFT code", "known_error": "In our tests of r²SCAN on semiconductors and insulators without moments, the bulk modulus was typically 6% from the measured one (167 crystals), and the shear modulus 4%, mostly too high (57)."}, "notes": ["The constants are the independent ones, in Voigt's notation, with x along a and y in the plane of a and b.", "The first three moduli are a polycrystal's, as Hill's means of Reuss's and Voigt's bounds, and they give the sound speeds and the Debye temperature. The hydrostatic bulk modulus is a single crystal's, in the limit of zero pressure. The minimum conductivity is Cahill's estimate of what vibrations alone would carry in the same solid fully disordered, at high temperature, and isn't the crystal's.", "An elastically stable crystal can still have unstable vibrations.", "The values leave out spin–orbit coupling.", "The remaining notes are on the crystal's structure and ground state.", "The gap in r²SCAN is typically 20 to 30% too narrow, by our tests."], "values": {"bulk_modulus_GPa": 88.9, "shear_modulus_GPa": 46.8, "young_modulus_GPa": 120, "poisson_ratio": 0.28, "elastically_stable": true, "elastic_constants_GPa": {"C11": 178, "C12": 99.1, "C13": 28.0, "C22": 250, "C23": 33.0, "C33": 120, "C44": 30.6, "C55": 30.5, "C66": 63.0, "C15": 4.7, "C25": 1.6, "C35": -2.0, "C46": -2.6}, "density_g_per_cm3": 5.03, "hydrostatic_bulk_modulus_GPa": 81.4, "bulk_modulus_bounds_GPa": [81.4, 96.4], "shear_modulus_bounds_GPa": [43.0, 50.7], "universal_anisotropy_index": 1.1, "bulk_over_shear_modulus": 1.9, "young_moduli_along_x_y_z_GPa": [136, 192, 114], "linear_compressibilities_along_x_y_z_per_TPa": [3.61, 1.64, 7.04], "longitudinal_sound_speed_km_per_s": 5.48, "transverse_sound_speed_km_per_s": 3.05, "mean_sound_speed_km_per_s": 3.4, "debye_temperature_K": 442, "minimum_lattice_thermal_conductivity_W_per_m_K": 1.2}, "structure": {"cell": {"a": 5.393, "b": 9.011, "c": 5.789, "beta": 110.18}, "sites": [["Na", "4g", 0, 0.1791, 0], ["Zn", "4h", 0, 0.3362, 0.5], ["Te", "2c", 0, 0, 0.5], ["O", "4i", 0.2326, 0, 0.3078], ["O", "8j", 0.2172, 0.1568, 0.7]], "relaxed_in": "r²SCAN", "starting_structure": "a calculated one, made by putting other elements into a structure from the Materials Project or the Crystallography Open Database and relaxing it with the learned potential PET-OMat"}, "ground_state": {"method": "r²SCAN", "program": "our DFT code", "energy_above_hull_meV_per_atom": 0, "magnetic_order": "none"}, "repeats": [{"of": "small strains", "report": ["VASP relaxed and strained the crystal again, in r²SCAN.", "Elastic constants in GPa (atoms relaxed under strains of about 1%, x along a and y in the plane of a and b): C₁₁ = 183, C₁₂ = 100, C₁₃ = 28.6, C₂₂ = 252, C₂₃ = 32.7, C₃₃ = 122, C₄₄ = 32.0, C₅₅ = 31.5, C₆₆ = 64.7, C₁₅ = 4.4, C₂₅ = 2.3, C₃₅ = −1.9, C₄₆ = −2.5.", "A polycrystal, by Hill's mean: bulk modulus 90.2 GPa, shear modulus 48.2 GPa, Young's modulus 123 GPa, Poisson's ratio 0.27.", "In our tests in r²SCAN, its moduli then differed from our DFT code's by 3 to 7%."], "run_times": {"this_calculation": ["The learned potential PET-OMat, finite-difference Hessian to precondition DFT's relaxation, 9 runs (11 atoms): 13 to 16 s each on 4 vCPUs (AMD EPYC), summing to 2.2 min."]}}], "run_times": {"this_property": ["Our DFT code, r²SCAN relaxation in a fixed cell for the elastic constants, 9 runs (11 atoms, 160 k-points): from 6 s (2 steps) to 23 s (5 steps) on 16 vCPUs (Intel Xeon), summing to 1.9 min."]}}